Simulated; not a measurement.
{"material": "amorphous SiO₂/largely crystalline HfO₂ with an oxide layer of 75% V and 25% La", "family": "dipole layers between amorphous silica and largely crystalline hafnia", "design": {"dopant": "La", "codopant": "V", "share": 75}, "added_cations_1e14_per_cm2": {"La": 1.81, "V": 5.44}, "method": "Learned potentials made this structure. NEP89 quenched the two films, and PET-MAD relaxed them, and then, with every mass set to 25 u, melted the middle of the stack at 5000 K, held it at 3200 K for 4.5 ps, cooled it to 1400 K in 9 ps and then to 100 K, and relaxed it. r²SCAN at 500 eV (PAW, Γ point, dipole correction) then relaxed it for up to 12 steps, towards 0.12 eV/Å. Atoms tagged 0 stayed where the potentials put them, and those tagged 2 moved as one body. The undoped stacks' and crystalline oxides' values were calculated beforehand in the DFT code, with the same PAW files. A threshold shift is the vacuum step of a blank, which is the same stack with a layer of HfO₂, less this stack's.", "check_against_measurements": "This method missed its check: for six elements, differences between mean shifts were 0.32 V off, where 0.25 was allowed and predicting no change gives 0.44. That supports a large change's direction, and not its size. The other quantities are unchecked. No measured shift was compared for V.", "limits": "There is no silicon channel, gate metal or fixed charge, and the layer was put at the interface by hand. The potentials have no explicit long-range electrostatics. PET-MAD's energies favour large dipoles more than r²SCAN's do, so it probably exaggerates differences between layers. The slab's free faces can set its gap. The melt's height is fixed by an assumed volume for each oxide, which the added thickness mostly repeats.", "note": "This is one small glass. Its step scatters from glass to glass by 0.6 to 1.2 V, depending on the layer, so only the mean of many is a prediction. A state's shares are as the DFT code divides it among the atoms, and another division would give other shares.", "zero_of_the_shifts": "The blank only adds HfO₂ to HfO₂, which should shift nothing, yet its vacuum step lies 0.26 ± 0.05 V from that of the stack with no layer, for an unknown cause. So the zero of these shifts is unsure by about that much, and those from the blank were mostly more negative than the measured ones.", "threshold_shift_of_all_cells_V": {"mean": -0.343, "standard_error": 0.073, "cells": 127, "mean_from_the_stack_with_no_layer": -0.077}, "r2SCAN": {"vacuum_step_hafnia_less_silica_eV": -0.882, "slab_gap_eV": 1.708, "highest_filled_state_shares": {"O": 0.94, "Si": 0.0, "Hf": 0.06, "La": 0.0, "V": 0.0}, "lowest_empty_state_shares": {"O": 0.24, "Si": 0.0, "Hf": 0.03, "La": 0.0, "V": 0.73}, "threshold_shift_V": -1.024, "largest_force_left_eV_per_angstrom": 0.08, "dopants": {"La": {"effective_coordination_number": 4.02, "oxygen_bond_angstrom": 2.356, "share_of_its_oxygens_on_Si": 0.22, "share_of_its_oxygens_on_Hf": 0.22}, "V": {"effective_coordination_number": 3.95, "oxygen_bond_angstrom": 1.728, "share_of_its_oxygens_on_Si": 0.08, "share_of_its_oxygens_on_Hf": 0.62}}, "Si_O_Si_bridges": 46, "oxygens_on_one_Si": 4, "O_O_bonds": 0}, "structure_from_the_learned_potentials": {"cell_angstrom": [10.5, 10.5, 30.0], "elements": "O O O O O Si O Si O O O O Si O Si O Si O Si O O O O Si O Si Si Si O Si O O O Si O Si Si O Si Si O O Si O O Si O Si O O O O O O O Si Si O O O O Si O O O O O O Si O O Si O Hf O O O O Hf Hf O O Hf O O Hf O O Hf O Hf O O O O O Hf O Hf O O O O O O O Hf O O O Hf Hf Hf O O Hf O Hf Hf O O O Hf Hf Hf O O O O O O Hf Hf Hf O O Hf O O O O O O Hf La O O O O V V O O O O V O O V O O O V O La O O O V O", "tags": "00010111010101100110000000010110111000000010110111001100010111111011110112222121121122112121222212112222122121122112121222111122211211121111121211111111111111111111111111", "positions_angstrom": [[1.98, 3.914, 7.961], [7.871, 2.614, 8.079], [5.545, 5.747, 6.583], [5.656, 7.925, 10.59], [4.013, 0.08, 6.002], [0.746, 1.281, 12.091], [3.683, 4.4, 10.632], [0.925, 4.486, 11.796], [9.98, 6.447, 5.201], [7.829, 4.213, 13.324], [4.756, 4.007, 8.35], [6.691, 1.281, 12.077], [0.583, 4.335, 8.69], [6.866, 10.028, 9.811], [3.25, 10.323, 12.091], [0.914, 9.46, 8.94], [7.845, 2.907, 6.464], [0.812, 2.904, 12.158], [1.96, 0.035, 9.545], [8.814, 4.104, 5.942], [8.344, 1.584, 5.628], [6.611, 7.559, 8.26], [1.002, 4.284, 5.547], [5.262, 9.753, 6.619], [1.362, 9.98, 6.426], [8.335, 0.04, 6.15], [10.143, 5.045, 6.041], [8.883, 10.122, 13.42], [5.351, 8.254, 5.995], [6.069, 6.476, 11.207], [9.932, 0.81, 12.93], [2.798, 0.661, 8.254], [10.062, 5.222, 12.354], [7.562, 0.363, 11.012], [1.931, 0.426, 12.829], [9.176, 7.733, 5.839], [5.084, 4.227, 6.781], [10.095, 8.07, 7.136], [2.203, 3.553, 6.373], [0.196, 9.522, 7.492], [6.27, 3.27, 6.213], [4.989, 9.603, 8.206], [5.352, 2.168, 11.882], [9.394, 0.018, 7.406], [8.614, 1.36, 10.281], [5.065, 4.133, 9.848], [2.123, 1.965, 6.068], [3.878, 4.741, 12.202], [8.206, 9.748, 11.985], [6.043, 5.384, 10.019], [6.756, 10.362, 6.49], [8.835, 9.25, 5.222], [3.912, 9.141, 12.984], [4.181, 1.097, 11.881], [10.26, 2.956, 8.863], [2.582, 0.539, 6.655], [6.294, 7.138, 6.712], [2.947, 9.771, 10.589], [7.734, 7.048, 6.032], [7.398, 2.142, 16.115], [8.483, 3.953, 10.591], [8.471, 4.872, 11.987], [7.593, 6.275, 11.775], [2.304, 4.973, 12.618], [1.042, 1.004, 10.493], [10.331, 5.324, 7.644], [5.673, 2.759, 10.406], [0.928, 4.861, 10.2], [8.754, 2.748, 9.466], [4.776, 3.451, 12.796], [3.7, 4.014, 5.964], [6.013, 8.776, 9.223], [5.682, 7.451, 21.085], [1.824, 7.388, 23.271], [5.322, 0.704, 24.799], [0.074, 1.018, 22.973], [5.321, 3.512, 24.737], [0.034, 5.434, 18.433], [8.825, 2.137, 23.266], [3.474, 5.711, 16.542], [1.666, 9.438, 18.732], [1.822, 0.705, 24.794], [3.383, 3.851, 20.582], [1.756, 7.854, 21.095], [5.326, 8.765, 24.745], [5.325, 7.389, 23.276], [7.178, 7.82, 18.851], [5.218, 4.843, 20.642], [3.575, 10.053, 24.371], [3.627, 0.341, 19.444], [0.076, 10.055, 24.369], [2.072, 7.365, 17.112], [3.574, 1.019, 22.979], [8.824, 5.952, 24.796], [5.319, 5.951, 24.799], [7.078, 8.797, 22.794], [1.873, 6.796, 19.275], [0.074, 6.271, 22.977], [3.389, 9.306, 20.749], [5.364, 10.04, 20.942], [1.822, 5.951, 24.792], [3.574, 6.272, 22.976], [1.82, 3.512, 24.732], [7.073, 6.272, 22.984], [3.718, 7.821, 19.435], [3.567, 3.541, 22.782], [0.071, 4.801, 24.361], [5.479, 1.066, 17.468], [0.074, 8.792, 22.791], [7.978, 6.891, 16.277], [1.803, 1.261, 19.298], [3.57, 4.802, 24.363], [5.323, 2.137, 23.27], [1.636, 10.405, 20.98], [5.353, 2.374, 21.08], [7.075, 10.055, 24.375], [2.025, 2.398, 20.93], [1.823, 2.136, 23.263], [7.078, 8.951, 20.739], [1.827, 8.763, 24.74], [8.823, 3.513, 24.735], [0.069, 3.543, 22.778], [8.876, 6.254, 19.563], [3.972, 2.101, 16.834], [0.081, 9.153, 20.691], [9.44, 4.239, 16.267], [7.072, 3.546, 22.784], [7.074, 1.022, 22.985], [8.826, 8.764, 24.748], [1.676, 4.764, 16.287], [2.055, 5.254, 20.499], [7.072, 4.802, 24.368], [7.093, 3.834, 20.632], [5.513, 1.078, 19.558], [8.786, 10.193, 21.128], [8.829, 0.706, 24.796], [5.317, 6.403, 19.387], [10.165, 0.672, 19.278], [7.103, 5.289, 18.993], [3.582, 2.717, 18.742], [8.774, 4.898, 20.88], [3.583, 8.795, 22.789], [10.426, 7.691, 19.27], [8.825, 7.391, 23.276], [10.364, 7.325, 15.417], [6.626, 9.363, 16.47], [2.409, 0.785, 17.069], [1.692, 7.813, 14.032], [4.001, 6.738, 14.836], [6.581, 0.746, 15.712], [0.323, 4.19, 17.251], [5.381, 6.843, 17.147], [4.895, 6.032, 12.296], [5.145, 1.268, 15.028], [7.255, 10.458, 19.304], [1.949, 9.441, 17.043], [3.299, 9.232, 15.726], [0.744, 2.78, 18.06], [3.253, 8.213, 14.356], [8.766, 2.263, 21.135], [0.467, 9.416, 16.37], [7.703, 0.202, 14.442], [6.809, 7.817, 17.088], [7.3, 2.353, 19.245], [7.187, 4.324, 15.427], [3.61, 5.493, 18.523], [8.721, 7.635, 21.102], [9.489, 8.816, 14.106], [8.622, 1.076, 19.928], [4.508, 3.973, 16.177]]}, "structure_after_r2SCAN": {"cell_angstrom": [10.5, 10.5, 30.0], "elements": "O O O O O Si O Si O O O O Si O Si O Si O Si O O O O Si O Si Si Si O Si O O O Si O Si Si O Si Si O O Si O O Si O Si O O O O O O O Si Si O O O O Si O O O O O O Si O O Si O Hf O O O O Hf Hf O O Hf O O Hf O O Hf O Hf O O O O O Hf O Hf O O O O O O O Hf O O O Hf Hf Hf O O Hf O Hf Hf O O O Hf Hf Hf O O O O O O Hf Hf Hf O O Hf O O O O O O Hf La O O O O V V O O O O V O O V O O O V O La O O O V O", "tags": "00010111010101100110000000010110111000000010110111001100010111111011110112222121121122112121222212112222122121122112121222111122211211121111121211111111111111111111111111", "positions_angstrom": [[1.98, 3.914, 7.961], [7.871, 2.614, 8.079], [5.545, 5.747, 6.583], [5.711, 7.988, 10.603], [4.013, 0.08, 6.002], [1.002, 1.356, 12.046], [3.787, 4.377, 10.586], [1.022, 4.545, 11.756], [9.98, 6.447, 5.201], [7.947, 4.295, 13.273], [4.756, 4.007, 8.35], [6.684, 1.182, 12.029], [0.583, 4.335, 8.69], [6.945, 10.03, 9.749], [3.487, 10.456, 11.884], [0.914, 9.46, 8.94], [7.845, 2.907, 6.464], [0.971, 2.97, 12.129], [1.998, 0.003, 9.523], [8.814, 4.104, 5.942], [8.344, 1.584, 5.628], [6.611, 7.559, 8.26], [1.002, 4.284, 5.547], [5.262, 9.753, 6.619], [1.362, 9.98, 6.426], [8.335, 0.04, 6.15], [10.143, 5.045, 6.041], [9.216, 10.08, 13.236], [5.351, 8.254, 5.995], [6.149, 6.52, 11.15], [10.219, 0.804, 12.835], [2.798, 0.661, 8.254], [10.16, 5.278, 12.31], [7.636, 0.344, 10.969], [2.266, 0.588, 12.761], [9.176, 7.733, 5.839], [5.084, 4.227, 6.781], [10.095, 8.07, 7.136], [2.203, 3.553, 6.373], [0.196, 9.522, 7.492], [6.27, 3.27, 6.213], [4.989, 9.603, 8.206], [5.457, 2.209, 11.762], [9.394, 0.018, 7.406], [8.637, 1.414, 10.29], [5.188, 4.218, 9.808], [2.123, 1.965, 6.068], [3.96, 4.718, 12.149], [8.429, 9.751, 11.85], [6.085, 5.531, 9.881], [6.756, 10.362, 6.49], [8.835, 9.25, 5.222], [4.422, 9.47, 12.774], [4.262, 1.239, 11.32], [10.26, 2.956, 8.863], [2.582, 0.539, 6.655], [6.294, 7.138, 6.712], [2.97, 9.694, 10.55], [7.734, 7.048, 6.032], [8.065, 2.242, 15.833], [8.566, 4.029, 10.544], [8.569, 4.938, 11.93], [7.676, 6.323, 11.695], [2.404, 5.046, 12.56], [1.18, 1.049, 10.456], [10.331, 5.324, 7.644], [5.994, 2.982, 10.442], [0.986, 4.894, 10.165], [8.757, 2.781, 9.46], [4.766, 3.38, 12.743], [3.7, 4.014, 5.964], [6.044, 8.794, 9.206], [6.312, 7.801, 20.772], [2.494, 7.714, 22.938], [5.992, 1.031, 24.466], [0.744, 1.344, 22.64], [5.991, 3.838, 24.404], [0.661, 5.731, 18.054], [9.495, 2.464, 22.933], [4.138, 6.006, 16.285], [2.293, 9.692, 18.411], [2.492, 1.031, 24.461], [4.053, 4.174, 20.247], [2.435, 8.171, 20.767], [5.996, 9.091, 24.412], [5.995, 7.715, 22.943], [7.811, 8.102, 18.583], [5.889, 5.168, 20.364], [4.245, 10.38, 24.038], [4.269, 0.613, 19.1], [0.746, 10.382, 24.036], [2.698, 7.574, 16.822], [4.244, 1.346, 22.646], [9.494, 6.279, 24.463], [5.989, 6.278, 24.466], [7.748, 9.123, 22.461], [2.537, 7.097, 18.96], [0.744, 6.598, 22.644], [4.065, 9.601, 20.42], [6.024, 10.376, 20.624], [2.492, 6.278, 24.459], [4.244, 6.598, 22.643], [2.49, 3.838, 24.399], [7.743, 6.599, 22.651], [4.384, 8.118, 19.09], [4.237, 3.868, 22.449], [0.741, 5.127, 24.028], [6.058, 1.325, 17.17], [0.744, 9.118, 22.458], [8.702, 7.149, 16.099], [2.463, 1.577, 19.01], [4.24, 5.128, 24.03], [5.993, 2.464, 22.937], [2.29, 10.708, 20.637], [6.023, 2.702, 20.749], [7.745, 10.381, 24.042], [2.708, 2.716, 20.615], [2.493, 2.463, 22.93], [7.739, 9.282, 20.422], [2.497, 9.089, 24.407], [9.493, 3.84, 24.402], [0.739, 3.869, 22.445], [9.534, 6.544, 19.248], [4.573, 2.383, 16.497], [0.748, 9.444, 20.374], [10.125, 4.446, 15.946], [7.742, 3.872, 22.451], [7.744, 1.349, 22.652], [9.496, 9.09, 24.415], [2.361, 5.015, 15.961], [2.696, 5.554, 20.182], [7.742, 5.129, 24.035], [7.759, 4.126, 20.3], [6.145, 1.394, 19.243], [9.464, 10.507, 20.772], [9.499, 1.032, 24.463], [5.969, 6.702, 19.112], [10.809, 1.017, 18.906], [7.759, 5.561, 18.669], [4.268, 2.994, 18.432], [9.446, 5.19, 20.549], [4.253, 9.122, 22.456], [11.088, 7.965, 18.967], [9.495, 7.717, 22.943], [11.033, 7.497, 15.236], [7.167, 9.586, 16.291], [2.965, 1.108, 16.76], [2.349, 7.994, 13.814], [4.74, 7.081, 14.624], [7.093, 0.945, 15.487], [1.006, 4.457, 16.928], [6.073, 7.021, 16.866], [5.0, 5.987, 12.22], [5.682, 1.563, 14.782], [7.905, 10.77, 18.964], [2.555, 9.803, 16.734], [3.93, 9.516, 15.515], [1.448, 3.094, 17.79], [3.885, 8.479, 14.144], [9.385, 2.563, 20.791], [1.084, 9.685, 16.042], [8.066, 0.209, 14.231], [7.464, 8.047, 16.838], [7.948, 2.668, 18.872], [7.752, 4.52, 15.46], [4.281, 5.751, 18.253], [9.375, 7.945, 20.771], [9.902, 8.794, 13.871], [9.273, 1.382, 19.571], [5.18, 4.257, 15.928]]}, "run_times": ["melt and quench of 2 cells with the learned potential PET-MAD, 64 runs (170 atoms): 3,049 to 9,246 s each on 4 vCPUs (AMD EPYC).", "r²SCAN relaxation, 128 runs (170 atoms): 120 to 1,245 s each on 16 vCPUs (AMD EPYC, Intel Xeon).", "HSE06 single point, 4 runs (170 atoms): 857 to 1,393 s each on 16 vCPUs (AMD EPYC, Intel Xeon)."]}